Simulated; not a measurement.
{"series": "Ions by the loss of OH2 from MCl4(OH2), in the gas", "what_changes": "the central atom, M", "about": "These values are gathered from the members' own records, and the series may have further members that aren't given here. A pair of members is compared in the methods that have both. The methods disagree on it if two put it in opposite orders, each by more than any stated margin, and it's otherwise too close to tell if one is within that margin. Signs are counted likewise. A percentage is null where the mean size is within the margin. Agreement between methods doesn't show that they're right.", "quantities": [{"quantity": "the threshold at 0 K of dissociative ionisation, in eV", "methods_and_checks": ["A threshold is the least energy that an electron has to bring for the parts at rest, with no barrier or resonance calculated, and a negative one means that the step gives out energy. Single points in PySCF, in a triple-zeta basis with diffuse functions (quadruple zeta for CCSD(T)), on ωB97X-D3(BJ) structures, with a shared spin–orbit shift and, unless the value is vertical, zero-point energy. A member may never have been made. Each ion has the lowest form that any start reached. Other isomers weren't searched for, and may lie lower. The check that follows covers only the members that are marked as within it. On 16 measured thresholds of dissociative ionisation (of halomethanes, three hydrides and three carbonyls), ωB97M-V is off by a mean of 0.25 eV (2.1%), which passes the limit of 3% that was set beforehand, as do its trends."], "members": [{"member": "e⁻ + TiCl4(OH2) → TiCl4⁺ + H2O + 2 e⁻", "ωB97M-V": 11.64, "PBE0-D3(BJ)": 11.44, "r²SCAN-D4": 11.43, "B2GP-PLYP-D3(BJ)": 11.57, "CCSD(T)": 11.69}, {"member": "e⁻ + ZrCl4(OH2) → ZrCl4⁺ + H2O + 2 e⁻", "ωB97M-V": 11.94, "PBE0-D3(BJ)": 11.7, "r²SCAN-D4": 11.68, "B2GP-PLYP-D3(BJ)": 11.92, "CCSD(T)": 12.02}, {"member": "e⁻ + HfCl4(OH2) → HfCl4⁺ + H2O + 2 e⁻", "ωB97M-V": 12.06, "PBE0-D3(BJ)": 11.82, "r²SCAN-D4": 11.82, "B2GP-PLYP-D3(BJ)": 12.05, "CCSD(T)": 12.14}, {"member": "e⁻ + SnCl4(OH2) → SnCl4⁺ + H2O + 2 e⁻", "ωB97M-V": 11.55, "PBE0-D3(BJ)": 11.32, "r²SCAN-D4": 11.31, "B2GP-PLYP-D3(BJ)": 11.49, "CCSD(T)": 11.6}], "agreement": {"margin": 0.05, "all methods": {"on_each_member's_sign": {"agree": 4, "disagree": 0}, "on_each_pair's_order": {"agree": 6, "disagree": 0}}, "PBE0-D3(BJ) against ωB97M-V": {"on_each_member's_sign": {"agree": 4, "disagree": 0}, "on_each_pair's_order": {"agree": 6, "disagree": 0}, "mean_difference": -0.228, "mean_absolute_difference_as_percent_of_the_mean_size": 1.9, "mean_absolute_difference_in_changes_between_members_as_percent_of_their_mean_size": 7.1}, "r²SCAN-D4 against ωB97M-V": {"on_each_member's_sign": {"agree": 4, "disagree": 0}, "on_each_pair's_order": {"agree": 6, "disagree": 0}, "mean_difference": -0.238, "mean_absolute_difference_as_percent_of_the_mean_size": 2.0, "mean_absolute_difference_in_changes_between_members_as_percent_of_their_mean_size": 8.2}, "B2GP-PLYP-D3(BJ) against ωB97M-V": {"on_each_member's_sign": {"agree": 4, "disagree": 0}, "on_each_pair's_order": {"agree": 6, "disagree": 0}, "mean_difference": -0.04, "mean_absolute_difference_as_percent_of_the_mean_size": 0.3, "mean_absolute_difference_in_changes_between_members_as_percent_of_their_mean_size": 12.0}, "CCSD(T) against ωB97M-V": {"on_each_member's_sign": {"agree": 4, "disagree": 0}, "on_each_pair's_order": {"agree": 6, "disagree": 0}, "mean_difference": 0.065, "mean_absolute_difference_as_percent_of_the_mean_size": 0.6, "mean_absolute_difference_in_changes_between_members_as_percent_of_their_mean_size": 6.6}}}, {"quantity": "the threshold at 0 K of dissociative attachment, with the electron on what remains, in eV", "methods_and_checks": ["A threshold is the least energy that an electron has to bring for the parts at rest, with no barrier or resonance calculated, and a negative one means that the step gives out energy. Single points in PySCF, in a triple-zeta basis with diffuse functions (quadruple zeta for CCSD(T)), on ωB97X-D3(BJ) structures, with a shared spin–orbit shift and, unless the value is vertical, zero-point energy. A member may never have been made. Each ion has the lowest form that any start reached. Other isomers weren't searched for, and may lie lower. Thresholds of attachment aren't checked against measurements."], "members": [{"member": "e⁻ + TiCl4(OH2) → TiCl4⁻ + H2O", "note": "ωB97M-V is 0.37 eV from CCSD(T) for this value, so the main value is unsure. CCSD(T) is unsure, since its triples move it by 0.71 eV for this value.", "ωB97M-V": -2.79, "PBE0-D3(BJ)": -2.54, "r²SCAN-D4": -2.12, "B2GP-PLYP-D3(BJ)": -2.35, "CCSD(T)": -2.42}, {"member": "e⁻ + ZrCl4(OH2) → ZrCl4⁻ + H2O", "ωB97M-V": -1.05, "PBE0-D3(BJ)": -1.0, "r²SCAN-D4": -0.91, "B2GP-PLYP-D3(BJ)": -0.9, "CCSD(T)": -0.95}, {"member": "e⁻ + HfCl4(OH2) → HfCl4⁻ + H2O", "ωB97M-V": -0.53, "PBE0-D3(BJ)": -0.53, "r²SCAN-D4": -0.5, "B2GP-PLYP-D3(BJ)": -0.43, "CCSD(T)": -0.51}, {"member": "e⁻ + SnCl4(OH2) → SnCl4⁻ + H2O", "ωB97M-V": -2.15, "PBE0-D3(BJ)": -2.25, "r²SCAN-D4": -2.28, "B2GP-PLYP-D3(BJ)": -2.21, "CCSD(T)": -2.11}], "agreement": {"margin": 0.05, "all methods": {"on_each_member's_sign": {"agree": 4, "disagree": 0}, "on_each_pair's_order": {"agree": 5, "disagree": 1}}, "PBE0-D3(BJ) against ωB97M-V": {"on_each_member's_sign": {"agree": 4, "disagree": 0}, "on_each_pair's_order": {"agree": 6, "disagree": 0}, "mean_difference": 0.05, "mean_absolute_difference_as_percent_of_the_mean_size": 6.1, "mean_absolute_difference_in_changes_between_members_as_percent_of_their_mean_size": 14.0}, "r²SCAN-D4 against ωB97M-V": {"on_each_member's_sign": {"agree": 4, "disagree": 0}, "on_each_pair's_order": {"agree": 5, "disagree": 1}, "mean_difference": 0.178, "mean_absolute_difference_as_percent_of_the_mean_size": 14.9, "mean_absolute_difference_in_changes_between_members_as_percent_of_their_mean_size": 31.9}, "B2GP-PLYP-D3(BJ) against ωB97M-V": {"on_each_member's_sign": {"agree": 4, "disagree": 0}, "on_each_pair's_order": {"agree": 6, "disagree": 0}, "mean_difference": 0.157, "mean_absolute_difference_as_percent_of_the_mean_size": 11.5, "mean_absolute_difference_in_changes_between_members_as_percent_of_their_mean_size": 19.7}, "CCSD(T) against ωB97M-V": {"on_each_member's_sign": {"agree": 4, "disagree": 0}, "on_each_pair's_order": {"agree": 6, "disagree": 0}, "mean_difference": 0.133, "mean_absolute_difference_as_percent_of_the_mean_size": 8.1, "mean_absolute_difference_in_changes_between_members_as_percent_of_their_mean_size": 14.1}}}]}